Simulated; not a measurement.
{"formula": "SbP5", "space_group": "Cm", "property": "large polarons", "method": {"name": "r²SCAN+rVV10, by Fröhlich's model and Feynman's solution of it, from the band masses, the Born charges and the vibrations at Γ, with the response to a field in r²SCAN", "program": "dft", "known_error": "In our tests on six simple semiconductors and halides, the electrons' coupling lay within 20% of the value that follows from measurements in five (listed by Devreese, arXiv:cond-mat/0004497) and was half of it in CuCl (whose measured phonon we took from memory), and holes, edges of d or f bands and compounds of Pb, Bi or Po weren't tested."}, "notes": ["Spin–orbit coupling is left out. Where an edge is made of the levels of Sb, other than s levels, it can change that carrier's mass severalfold, and the other values change with the mass.", "Masses are in electron masses, at the polar phonons' energy from each band edge, and α is the Fröhlich coupling. The model leaves out short-range forces, which can trap a carrier whatever its α.", "Here k is in the reciprocal vectors of the cell that is given.", "The remaining notes are on the crystal's structure and ground state.", "Without spin–orbit coupling, a narrow gap in r²SCAN+rVV10 of a compound of Sb, Te, Hg or Tl can be too wide as well as too narrow."], "caution": "Some of these results are doubtful; see the notes after them.", "structure": {"cell": {"a": 14.8, "b": 3.424, "c": 6.006, "beta": 113.41}, "sites": [["Sb", "2a", 0, 0, 0], ["P", "2a", 0.0287, 0, 0.5974], ["P", "2a", 0.32, 0, 0.1158], ["P", "2a", 0.3652, 0, 0.8025], ["P", "2a", 0.633, 0, 0.6382], ["P", "2a", 0.7139, 0, 0.0394]], "relaxed_in": "r²SCAN+rVV10", "starting_structure": "a calculated one from the Alexandria database"}, "values": {"electron_frohlich_coupling": 0.104, "electron_polaron_binding_meV": 1.6, "electron_polaron_mass_m_e": 0.4, "hole_frohlich_coupling": 0.142, "hole_polaron_binding_meV": 2.3, "hole_polaron_mass_m_e": 1.3, "mean_longitudinal_polar_phonon_meV": 16}, "ground_state": {"method": "r²SCAN+rVV10", "program": "dft", "energy_above_hull_meV_per_atom": 100, "magnetic_order": "none"}, "notes_on_the_results": {"notes": ["ε∞ is 12.06 and ε₀ is 12.6, and 1/ε∞ − 1/ε₀, as a mean over directions, is 0.00366. The longitudinal polar modes that screen most lie between 8 and 42 meV. One mean stands for them only roughly.", "Electrons, at the zone-boundary point k = (1, 0, −0.5): the conductivity mass is 0.39, and α uses ⟨√m⟩² = 0.60. Summed over the polar modes, α is 0.10, and with a mean phonon of 15 meV the length √(ħ/2mω) is 20.5 Å. The polaron is bound by 1.6 meV, and its mass is 0.40. With the band's anisotropy, the coupling adds to the polaron's mass, to first order, as α = 0.14 would in a round band. By direction and band, the masses run from about 0.17 to 3.1 or more, so one mass stands for them only roughly. Another valley at a point near k = (0.41, 0.42, −0.37), 0.08 eV further from the gap, is left out.", "Holes, at a point near k = (0, 0.08, 0.5): the conductivity mass is 1.3, and α uses ⟨√m⟩² = 1.5. Summed over the polar modes, α is 0.14, and with a mean phonon of 16 meV the length √(ħ/2mω) is 12.7 Å. The polaron is bound by 2.3 meV, and its mass is 1.3. By direction and band, the masses run from about 0.74 to 3.7 or more, so one mass stands for them only roughly.", "Each band within 0.12 eV of an edge is calculated out to 0.4 Å⁻¹ from it, and interpolated smoothly between the calculated directions. The conductivity mass is from the carriers' mean squared speed in those bands, by Boltzmann's weights. Their kT is set to two fifths of the phonons' energy, so that a parabolic band's current would be carried at that energy.", "For the coupling and the range of masses, a band is taken as a parabola in each direction, which understates α and the polaron's mass where it flattens further out. Where it doesn't reach the phonons' energy, the parabola is fitted where it comes nearest to that, and is rough. In the coupling, a split-off band counts by its Boltzmann factor at 300 K, or is left out if it's over 0.04 eV away and flat in some direction. A polaron's mass is the conductivity mass times the factor that Feynman's whole solution gives for the ellipsoid that best fits its band.", "With so narrow a calculated gap, ε∞ and a light band's mass can be far off, and the polarons' values with them."]}, "run_times": {"this_property": ["r²SCAN+rVV10 finite-difference Γ-point phonons with their ground state (6 atoms, 200 k-points): 31 s on 16 vCPUs (AMD EPYC).", "r²SCAN DFPT permittivity and Born charges with their ground state (6 atoms, 200 k-points, 720-point k-mesh for the density and further k-points of its own for the field's response): 58 s on 16 vCPUs (AMD EPYC).", "r²SCAN+rVV10 single point with band energies, 7 runs (6 atoms, 200 k-points): from 9 s (bands at 1 k-point) to 16 s (bands at 105 k-points) on 4 vCPUs (Intel Xeon), summing to 82 s.", "r²SCAN+rVV10 single point with band energies (6 atoms, 200 k-points, bands at 197 k-points): 10 s on 16 vCPUs (Intel Xeon).", "r²SCAN+rVV10 single point with band energies, 7 runs (6 atoms, 200 k-points): from 6 s (bands at 10 k-points) to 18 s (bands at 197 k-points) on 4 vCPUs (Intel Xeon), summing to 79 s.", "Together these used 37 vCPU-minutes."]}}